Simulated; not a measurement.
{"formula": "Mn9TiO20", "space_group": "C2/m", "property": "magnetic ground state among collinear orders", "method": {"name": "r²SCAN+U (U = 1.7 eV on Mn and 1.4 eV on Ti)", "program": "dft", "known_error": "On oxides and halides with a U in our tests, it told rightly whether a magnet has a net moment or is an antiferromagnet in 158 of 184, missed measured ordered moments by 0.3 μB on average, and gave an order to 10 of 11 that really have none. Its competing phases and elements may have used any of our builds. Put on one zero, their energies agreed within 0.13 meV per atom in nine of ten, but about one magnetic run in fifty ended in another state."}, "notes": ["The moments are spins alone, and a site's is that within a sphere whose radius is about 0.4 of its atom's shortest bond.", "A label such as Mn1 counts that element's sites, in the structure's order.", "In our tests on oxides, the gap in r²SCAN with a U missed measured ones by 0.5 eV on average, and was about as often too wide as too narrow."], "caution": "Some of these results are doubtful; see the notes after them.", "structure": {"cell": {"a": 9.937, "b": 5.705, "c": 23.664, "beta": 97.82}, "sites": [["Mn", "4e", 0.25, 0.25, 0], ["Mn", "4i", 0.2041, 0, 0.1], ["Mn", "4i", 0.1993, 0, 0.6022], ["Mn", "4i", 0.4033, 0, 0.1993], ["Mn", "4i", 0.398, 0, 0.7014], ["Mn", "8j", 0.0505, 0.2498, 0.3978], ["Mn", "8j", 0.1535, 0.2502, 0.1993], ["Ti", "2a", 0, 0, 0], ["Ti", "2c", 0, 0, 0.5], ["O", "4i", 0.0462, 0, 0.6431], ["O", "4i", 0.0748, 0, 0.1525], ["O", "4i", 0.1309, 0, 0.4444], ["O", "4i", 0.1565, 0, 0.9583], ["O", "4i", 0.2503, 0, 0.2403], ["O", "4i", 0.2678, 0, 0.7538], ["O", "4i", 0.3312, 0, 0.0463], ["O", "4i", 0.3526, 0, 0.5611], ["O", "4i", 0.4435, 0, 0.8417], ["O", "4i", 0.4721, 0, 0.3509], ["O", "8j", 0.012, 0.2786, 0.246], ["O", "8j", 0.0921, 0.224, 0.5558], ["O", "8j", 0.1131, 0.2239, 0.0484], ["O", "8j", 0.1921, 0.2789, 0.3511], ["O", "8j", 0.2048, 0.2791, 0.8474]], "relaxed_in": "r²SCAN+U (U = 1.7 eV on Mn and 1.4 eV on Ti)", "starting_structure": "a calculated one from the Materials Project"}, "values": {"magnetic_order": "ferromagnetic", "kind_of_order_is_decided_in_this_method": false, "net_moment_μB_per_formula_unit": 27.0, "magnetisation_T": 0.95, "site_moments_μB": {"Mn1": 2.65, "Mn2": 2.69, "Mn3": 2.7, "Mn4": 2.71, "Mn5": 2.7, "Mn6": 2.69, "Mn7": 2.71, "Ti2": 0.03, "O1": -0.04, "O2": -0.05, "O5": -0.05, "O6": -0.04, "O7": -0.04, "O8": -0.05, "O9": -0.05, "O10": -0.05, "O11": -0.05, "O14": -0.05, "O15": -0.05}, "list_of_orders": [{"order": "spins opposed in none of the Mn7–Mn7 pairs at 2.85 Å, none of the Mn2–Mn7 pairs at 2.85 Å, none of the Mn1–Mn2 pairs at 2.85 Å and all of the Mn3–Mn6 pairs at 5.06 Å", "energy_meV_per_magnetic_atom": -0.2}, {"order": "parallel spins", "energy_meV_per_magnetic_atom": 0}, {"order": "spins opposed in none of the Mn7–Mn7 pairs at 2.85 Å, none of the Mn2–Mn7 pairs at 2.85 Å, half of the Mn1–Mn2 pairs at 2.85 Å and all of the Mn3–Mn6 pairs at 5.06 Å", "energy_meV_per_magnetic_atom": 0.4}, {"order": "spins opposed in all of the Mn7–Mn7 pairs at 2.85 Å, half of the Mn2–Mn7 pairs at 2.85 Å, none of the Mn1–Mn2 pairs at 2.85 Å and none of the Mn3–Mn6 pairs at 5.06 Å", "energy_meV_per_magnetic_atom": 6.9}]}, "ground_state": {"method": "r²SCAN+U", "program": "dft", "energy_above_hull_meV_per_atom": 88}, "notes_on_the_results": {"notes": ["By their coarse meshes of k-points, the list's energies can be several meV off.", "The magnetic order is undecided, since the lowest states are too close to rank with confidence. One of them has opposed spins and no net moment, and the values are for another.", "No state is clearly lower than this one, of those found from 68 collinear starts. The list's distances and energies, per Mn, are from rougher runs with fewer k-points, on the structure relaxed from parallel spins. With the full k-points, and relaxed only where that promised a gain, the best other state lies 0.2 meV per Mn lower. That is so slight that parallel spins are shown by convention. In the rougher runs, an opposed order at +2.3 meV per Mn has a gap in r²SCAN+U that is 0.22 eV wider than parallel spins'. The list leaves out further states, from +2.0 up."]}}